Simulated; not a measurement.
{"formula": "Sc4AgGaAl2", "space_group": "R-3m", "property": "orbital make-up of the electronic states", "method": {"name": "r²SCAN, with Löwdin's projections of the states", "program": "our DFT code", "known_error": "In our tests on 61 crystals, our DFT code and VASP agreed within 0.05 eV on a centre and 1 point on a share nine times in ten, but another choice of orbitals often changes a share by 10 to 60% of itself, and typically moves a centre by 0.1 eV, or by 0.3 for an early metal's d and 0.7 for a metal's p."}, "notes": ["Our DFT code projects the states on free atoms' orbitals, made orthogonal by Löwdin's method, and our own script averages over energy, so counts and shares are approximate.", "A shell's centre is the mean energy of the middle 80% of its filled states, over all its element's atoms, and its marks are the means around their 10% and 90% points. Its count includes its share of the bonds, so a formally empty shell has one too.", "Energies are from the Fermi level, and states are counted down to −12 eV, or −17 for Sc 3d, Ga 4s, Ga 4p and Al 3p. A shell may have gaps between its marks, so its centre is a mean and needn't be a level. Weight in a distant band can pull a mark far out, and the centre too.", "Densities of states are of both spins, and are converged to about 5%, except beside narrow peaks and in dips. Those at the Fermi level are averaged over about 0.1 eV, so beside a steep edge they take in its tail.", "The rest of the states lies in shells that aren't named, such as most elements' outer s, or in no orbital, as between the atoms. Most metals' empty p shells aren't projected on, so their neighbours' counts and shares take in part of that weight.", "The d shell of Sc is wide enough to take in part of the neighbours' states, so its weight in the filled states and at the Fermi level can be too high."], "values": {"filled_shells": {"Sc 3d": {"electrons_per_atom": 1.9, "centre_eV": -1.8, "lower_mark_eV": -5.1, "upper_mark_eV": -0.2}, "Ag 4d": {"electrons_per_atom": 9.7, "centre_eV": -5.27, "lower_mark_eV": -5.7, "upper_mark_eV": -4.5}, "Ga 4s": {"electrons_per_atom": 1.2, "centre_eV": -6.73, "lower_mark_eV": -8.2, "upper_mark_eV": -3.7}, "Ga 4p": {"electrons_per_atom": 2.5, "centre_eV": -2.68, "lower_mark_eV": -5.7, "upper_mark_eV": -0.9}, "Al 3p": {"electrons_per_atom": 2.6, "centre_eV": -2.32, "lower_mark_eV": -5.4, "upper_mark_eV": -0.7}}, "states_at_the_fermi_level_per_eV_per_atom": 0.71, "mean_states_per_eV_per_atom_in_ranges_from_the_fermi_level": {"−1.5 to 0 eV": 0.56, "−0.3 to 0 eV": 0.59, "0 to 0.3 eV": 0.75, "0 to 1.5 eV": 1.01}, "shares_at_the_fermi_level_percent": {"Sc 3d": 75, "Al 3p": 10, "Ga 4p": 5, "Ag 4d": 4, "the rest": 7}, "states_at_the_fermi_level_per_eV_per_atom_of_its_element": {"Sc 3d": 1.06, "Ag 4d": 0.2, "Ga 4s": 0.02, "Ga 4p": 0.28, "Al 3p": 0.27}}, "structure": {"cell": {"a": 4.789, "c": 23.502}, "sites": [["Sc", "6c", 0, 0, 0.1263], ["Sc", "6c", 0, 0, 0.3766], ["Ag", "3a", 0, 0, 0], ["Ga", "3b", 0, 0, 0.5], ["Al", "6c", 0, 0, 0.2527]], "relaxed_in": "r²SCAN", "starting_structure": "a calculated one from the Alexandria database"}, "ground_state": {"method": "r²SCAN", "program": "our DFT code", "energy_above_hull_meV_per_atom": 45, "magnetic_order": "none"}, "notes_on_the_results": {"notes": ["Within 1.5 eV of the Fermi level the density of states, per eV and atom and averaged over about 0.1 eV, is highest (1.51) at +1.45 eV. Within 1.5 eV of the Fermi level it is lowest (0.47) at the lower end of that range."]}, "run_times": {"this_property": ["Our DFT code, r²SCAN single point with density of states (8 atoms, 9×9×9 k-mesh, 16×16×16 k-mesh for the density of states): 17 s on 16 vCPUs (AMD EPYC)."]}}